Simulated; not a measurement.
{"formula": "InBr", "space_group": "Cmcm", "property": "relaxed structure and ground state", "method": {"name": "SCAN", "program": "VASP 6.6.1", "in_general": "The crystal is relaxed with density functional theory in VASP, a plane-wave PAW code, using SCAN, a meta-GGA functional, with spin. DFT starts from a learned potential's guess (PET-MAD or PET-OMat) where that lies near the starting structure, and from the starting structure too where the guess goes far. A few collinear magnetic orders are tried wherever a moment survives, and the relaxation keeps the starting symmetry unless such an order lowers it. All this is at 0 K, for perfectly ordered crystals, without zero-point energy, spin–orbit coupling, a Hubbard U or long-range dispersion forces. VASP gives the energies, forces and stresses, and our own optimiser moves the atoms and the cell, with the stress corrected for the finite cutoff."}, "values": {"volume_Å3_per_atom": 32.53, "density_g_per_cm3": 4.97, "formation_energy_eV_per_atom": -0.751, "band_gap_eV": 1.48, "least_direct_gap_eV": 1.8, "magnetic_order": "none"}, "structure": {"cell": {"a": 4.542, "b": 12.482, "c": 4.59}, "sites": [["In", "4c", 0, 0.1092, 0.25], ["Br", "4c", 0, 0.3465, 0.25]], "relaxed_in": "SCAN", "starting_structure": "a measured one from the Crystallography Open Database", "before_relaxation": {"space_group": "Cmcm", "cell": {"a": 4.46, "b": 12.39, "c": 4.73}, "sites": [["In", "4c", 0, 0.114, 0.25], ["Br", "4c", 0, 0.34, 0.25]]}}, "measured": ["Measured at an unlisted temperature: a = 4.460 Å, b = 12.390 Å and c = 4.730 Å (Wyckoff, Crystal Structures, volume 1, 1963; COD 9008982). The relaxed volume is 0.4% smaller. In the measured cell, the relaxed fractional coordinates put every atom within 0.09 Å of its measured place."], "notes_on_the_results": {"notes": ["Relaxed InBr: space group Cmcm, 4 atoms in the primitive cell, 32.53 Å³ per atom, 4.97 g/cm³", "Neighbours: In has 5 Br (1 at 2.96 and 4 at 3.28 Å) and 2 In at 3.56 Å. Br has 5 In (1 at 2.96 and 4 at 3.28 Å).", "The strongest bonds, judged by their lengths, form layers, and the shortest contact between those is In–In at 3.56 Å.", "Formation energy: −0.751 eV per atom, from tetragonal In (space group I4/mmm) and solid Br₂ (space group Cmce).", "Magnetism: no moments survive from a start with parallel spins.", "Band gap (SCAN): 1.48 eV, indirect, from a point near k = (0.53, 0.08, 0) to a point near k = (0, 1, 0.35). The least direct gap is 1.80 eV, at a point near k = (0, 1, 0.34). Here k is in the reciprocal axes of the conventional cell."]}, "run_times": {"this_calculation": ["VASP, SCAN single point (4 atoms, 36 k-points, spin-polarised, light settings): 79 s on 4 vCPUs (Intel Xeon).", "The learned potential PET-OMat, finite-difference Hessian to precondition DFT's relaxation, 2 runs (4 atoms): 8 to 13 s each on 4 vCPUs (Intel Xeon).", "VASP, SCAN relaxation (4 atoms, 36 k-points, 5 steps): 4.3 min on 4 vCPUs (Intel Xeon).", "VASP, SCAN relaxation (4 atoms, 160 k-points, 4 steps): 4.4 min on 16 vCPUs (AMD EPYC).", "VASP, SCAN single point with band energies (4 atoms, 72 k-points, bands at 144 k-points): 5.1 min on 4 vCPUs (Intel Xeon).", "Together these used 1.9 vCPU-hours."]}}